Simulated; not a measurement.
{"title": "P(SiH₃)₃(g) + Cl* → P(SiH₃)₂* + SiH₃Cl(g), at a surface Ge atom on Cl-covered Ge(110)", "sort": "exchange with a surface group", "process": "epitaxy on Ge from the vapour, or its doping, pretreatment or contamination", "equation": "P(SiH₃)₃(g) + Cl* → P(SiH₃)₂* + SiH₃Cl(g)", "surface": "Cl-covered Ge(110): unreconstructed. Each dangling bond bears Cl. That layer is crowded, so taking an atom from it also relieves strain. The site is a surface Ge atom. In the equation, * marks a group on the surface.", "molecules": ["trisilylphosphine"], "series": [{"series": "exchange with a surface group, as the reaction changes (crystal: Ge; face: (110); cover of the other sites: Cl; at a surface Ge atom)", "what_changes": "the reaction", "here": "P(SiH₃)₃(g) + Cl* → P(SiH₃)₂* + SiH₃Cl(g)"}, {"series": "exchange with a surface group, as the crystal changes (reaction: P(SiH₃)₃(g) + Cl* → P(SiH₃)₂* + SiH₃Cl(g); face: (110); cover of the other sites: Cl)", "what_changes": "the crystal", "here": "Ge, at a surface Ge atom"}, {"series": "exchange with a surface group, as the face changes (reaction: P(SiH₃)₃(g) + Cl* → P(SiH₃)₂* + SiH₃Cl(g); crystal: Ge; cover of the other sites: Cl; at a surface Ge atom)", "what_changes": "the face", "here": "(110)"}], "method": {"slab": "The slab has 5 atomic layers, and was built at the bulk's r²SCAN+rVV10 lattice constants. Its lowest layer is held, as is the underside's ending of H. The top's reconstruction and cover were chosen, and weren't tested against others. For this record DFT relaxed all but the 24 held atoms of the slab's 84 (Ge₆₀H₁₂Cl₁₂), in a periodic cell of 12.00 by 11.31 Å at 90° (1.36 nm²) that is 30 Å high.", "dft": "Plane-wave PAW DFT in our DFT code, with a cutoff of 510 eV (around which the plane waves fade out), a 2×2 mesh of k-points shifted from Γ by 0.5 and 0.5 of a step, Gaussian smearing of 0.02 eV and a dipole correction. Each gas is one molecule in a box, at the same cutoff. Structures were converged on r²SCAN+rVV10's own forces, to 0.03 eV/Å unless a doubt says otherwise, by our optimiser, in which a learned potential only chooses the next point. Each energy is then a single point with a search for lower electronic states, magnetic ones included. The values in HSE06-D3(BJ), rev-vdW-DF2, RPBE and ωB97M-V are such single points on r²SCAN+rVV10's structures, and not those methods' own minima or saddles. RPBE has no dispersion term, so can put a state that dispersion binds, as it does a large adsorbed molecule, far too high.", "search": "Paths were searched with the potential PET-MAD (PET-MAD-S 1.6, learned from r²SCAN without spin), with D3(BJ) added. From 1 choice of reacting atoms it relaxed 112 poses with the bonds half made, tried to climb from 18 of them to saddles, and drove the bonds from 10 other starts, and found 15 paths, repeats included. One of the lowest paths was then tried in DFT. Each saddle has a negative curvature in DFT, and was followed down on both sides. A lower path, or another reaction altogether, may exist. Any barrier between the gas and the path's start wasn't searched for in DFT.", "clusters": "A value “on a cluster” is the slab's in ωB97M-V, plus the named method's less ωB97M-V's on H18ClGe4PSi3, which is cut from each structure around the reacting atoms, with H on its 9 cut bonds. A gas is its own cluster. Those runs are our DFT code's, all-electron and scalar-relativistic, with the functionals in x2c-TZVPPall with added diffuse functions, and with no counterpoise correction. CCSD(T) is on restricted Hartree–Fock orbitals, with a frozen core and frozen natural orbitals, in x2c-TZVPPall, and MP2 adds the step to x2c-QZVPPall with diffuse functions, without extrapolating. Whatever the cluster leaves out, such as most of a molecule's binding by dispersion, stays the hybrid's. As a test of the cut, the change from r²SCAN+rVV10 to ωB97M-V in the barrier differs by 0.13 eV between cluster and slab, or 6% of that value.", "zero_point_terms": "They are harmonic, from the vibrations of 18 atoms at and around the reacting bonds, with all the others held. Each is for r²SCAN+rVV10's own states, and needn't suit a method whose value is between others.", "warnings": "The optimiser's points go through the program's interface for dynamics, which can warn of a trajectory's energy whenever the search jumps to an unrelated structure. A real change of electronic state at a given structure shows against its single point, and is then listed as a doubt."}, "known_errors": ["This sort of step hasn't been checked against measurements. Where 17 of our saddles' energies from the gas were set against experiments, mostly for small molecules on silicon and metals, r²SCAN+rVV10 was off by 0.38 eV on average (70% of their mean size), and too low in 16. On the same structures the error was 0.30 eV (55%) in rev-vdW-DF2, 0.28 eV (51%) in RPBE.", "In 94 random steps of this kind, a second search with two to four times the tries found a path more than 0.1 eV lower, or one with no barrier, in 6, where barriers averaged 1.0 eV. Six slower ones hadn't ended, and neither search can find a mechanism that wasn't among its routes.", "On our structures, mostly of non-metals, VASP's single points repeated 133 of r²SCAN+rVV10's barriers to 0.008 eV on average (1% of their mean size), and 159 reaction energies to 0.012 eV (1%). A finer k-mesh moved such values by under 0.01 eV on average (under 1%), and by 0.17 eV at most.", "Energies are electronic ones, extrapolated to no smearing, with no zero-point, thermal or entropy terms and no spin–orbit coupling. They hold for this slab and coverage, and the slab's size wasn't varied for this case."], "reacting_bonds": {"site_and_mechanism": "the two bonds swap partners", "bonds_to_form": ["P85–Ge8", "Si86–Cl83"], "bonds_to_break": ["P85–Si86", "Ge8–Cl83"]}, "outcome": "One saddle was found on the path.", "values": [{"quantity": "barrier", "definition": "The energy of the saddle less that of the path's start.", "eV": {"r²SCAN+rVV10": 2.35, "CCSD(T) on a cluster": 2.41, "HSE06-D3(BJ)": 2.25, "rev-vdW-DF2": 2.11, "RPBE": 3.47, "ωB97M-V": 2.39}, "agreement": "The slab's 4 methods with dispersion span 0.28 eV, or 12% of r²SCAN+rVV10's value.", "zero_point_term_to_add_eV": {"r²SCAN+rVV10": 0.06}}, {"quantity": "saddle's energy from the gas", "definition": "The energy of the saddle less that of the reactants apart. It's negative where the saddle lies below the gas's level.", "eV": {"r²SCAN+rVV10": 1.96, "CCSD(T) on a cluster": 1.96, "HSE06-D3(BJ)": 1.78, "rev-vdW-DF2": 1.64, "RPBE": 3.65, "ωB97M-V": 1.94}, "agreement": "The slab's 4 methods with dispersion agree on the sign, and span 0.32 eV, or 16% of r²SCAN+rVV10's value. RPBE, without dispersion, has the same sign as r²SCAN+rVV10.", "zero_point_term_to_add_eV": {"r²SCAN+rVV10": 0.06}}, {"quantity": "reverse barrier", "definition": "The energy of the saddle less that of the path's end.", "eV": null, "withheld_because": ["The path's end lies far above the products apart, with the same bonds, so it's a strained form, and not the product at rest."]}, {"quantity": "largest rise", "definition": "Each method's own largest rise from one state to a later one, between the reactants and the products, among the states that it calculated. In r²SCAN+rVV10 it's from the path's start to the saddle.", "eV": {"r²SCAN+rVV10": 2.35, "CCSD(T) on a cluster": 2.41, "HSE06-D3(BJ)": 2.25, "rev-vdW-DF2": 2.11, "RPBE": 3.65, "ωB97M-V": 2.39}, "agreement": "The slab's 4 methods with dispersion span 0.28 eV, or 12% of r²SCAN+rVV10's value.", "zero_point_term_to_add_eV": {"r²SCAN+rVV10": 0.06}}, {"quantity": "adsorption energy", "definition": "The energy of the path's start less that of the reactants apart. It's negative where the gas binds, before it reacts. Only places near the reacting sites were searched.", "eV": {"r²SCAN+rVV10": -0.4, "CCSD(T) on a cluster": -0.46, "HSE06-D3(BJ)": -0.46, "rev-vdW-DF2": -0.47, "RPBE": 0.18, "ωB97M-V": -0.45}, "agreement": "The slab's 4 methods with dispersion agree on the sign, and span 0.07 eV, or 17% of r²SCAN+rVV10's value. RPBE, without dispersion, has the opposite sign to r²SCAN+rVV10.", "zero_point_term_to_add_eV": {"r²SCAN+rVV10": 0.01}}, {"quantity": "reaction energy", "definition": "The energy of the products apart less that of the reactants apart. It's negative where the step releases energy. The surface after was relaxed from this path's end, and may not be in its lowest form.", "eV": {"r²SCAN+rVV10": -0.08, "CCSD(T) on a cluster": -0.21, "HSE06-D3(BJ)": -0.14, "rev-vdW-DF2": -0.28, "RPBE": 0.51, "ωB97M-V": -0.16}, "agreement": "The slab's 4 methods with dispersion agree on the sign, and span 0.20 eV. RPBE, without dispersion, has the opposite sign to r²SCAN+rVV10.", "zero_point_term_to_add_eV": {"r²SCAN+rVV10": 0.04}}, {"quantity": "reaction energy to the lowest product found", "definition": "The same equation's energy, to the lowest product of a separate search over sites and conformers, which a learned potential proposed and DFT relaxed. No path to that product was calculated. This case's series take this value. In it Ge8 is bonded to P85, Ge4, Ge5 and Ge20; P85 is bonded to Si94, Si90 and Ge8.", "eV": {"r²SCAN+rVV10": -0.21, "HSE06-D3(BJ)": -0.24, "rev-vdW-DF2": -0.44, "RPBE": 0.38, "ωB97M-V": -0.28}, "agreement": "The slab's 4 methods with dispersion agree on the sign, and span 0.23 eV, or 110% of r²SCAN+rVV10's value. RPBE, without dispersion, has the opposite sign to r²SCAN+rVV10."}, {"quantity": "reaction energy before anything leaves", "definition": "The energy of the path's end less that of the reactants apart.", "eV": null, "withheld_because": ["The path's end lies far above the products apart, with the same bonds, so it's a strained form, and not the product at rest."]}, {"quantity": "desorption energy of what leaves", "definition": "The energy of the products apart less that of the path's end. It includes the surface's relaxation afterwards, and no barrier to it was searched for.", "eV": null, "withheld_because": ["The path's end lies far above the products apart, with the same bonds, so it's a strained form, and not the product at rest."]}], "rate_constants": {"about": "log₁₀ of rates in s⁻¹ over one saddle at one site, by harmonic transition-state theory. Each takes its method's energies, and r²SCAN+rVV10's quantum vibrations of the atoms that the zero-point terms cover, with those under 50 cm⁻¹ raised to that. The spread is that of the methods with dispersion. It isn't the whole error, since tunnelling, other paths, anharmonic motion and the other atoms' entropy are left out. None is given where a barrier is too low for the theory, or from a molecule that the method binds by under 3kT. They haven't been checked against measurements, and aren't rates of growth or etching.", "tables": [{"of": "From the gas over the saddle. It's for a free site and an ideal gas at 1 Torr, and holds while adsorbed molecules mostly desorb again. None is given where they would mostly fill the site.", "rates": [{"celsius": 300, "log10_per_second": {"r²SCAN+rVV10": -19.3, "CCSD(T) on a cluster": -19.3, "HSE06-D3(BJ)": -17.8, "rev-vdW-DF2": -16.5, "RPBE": -34.2, "ωB97M-V": -19.1}, "spread_in_decades": 2.8}, {"celsius": 400, "log10_per_second": {"r²SCAN+rVV10": -16.6, "CCSD(T) on a cluster": -16.6, "HSE06-D3(BJ)": -15.3, "rev-vdW-DF2": -14.2, "RPBE": -29.2, "ωB97M-V": -16.4}, "spread_in_decades": 2.4}, {"celsius": 500, "log10_per_second": {"r²SCAN+rVV10": -14.5, "CCSD(T) on a cluster": -14.5, "HSE06-D3(BJ)": -13.4, "rev-vdW-DF2": -12.5, "RPBE": -25.6, "ωB97M-V": -14.4}, "spread_in_decades": 2.0}]}, {"of": "From the path's start over the saddle. The molecule can desorb instead, so this doesn't rank gases by how readily they react.", "rates": [{"celsius": 300, "log10_per_second": {"r²SCAN+rVV10": -11.4, "CCSD(T) on a cluster": -11.9, "HSE06-D3(BJ)": -10.5, "rev-vdW-DF2": -9.3, "RPBE": null, "ωB97M-V": -11.7}, "spread_in_decades": 2.6}, {"celsius": 400, "log10_per_second": {"r²SCAN+rVV10": -8.3, "CCSD(T) on a cluster": -8.8, "HSE06-D3(BJ)": -7.5, "rev-vdW-DF2": -6.5, "RPBE": null, "ωB97M-V": -8.6}, "spread_in_decades": 2.3}, {"celsius": 500, "log10_per_second": {"r²SCAN+rVV10": -6.0, "CCSD(T) on a cluster": -6.4, "HSE06-D3(BJ)": -5.3, "rev-vdW-DF2": -4.5, "RPBE": null, "ωB97M-V": -6.3}, "spread_in_decades": 1.9}]}]}, "states": {"about": "All of these are r²SCAN+rVV10's, unless a key names another method. An atom's number is its place in the cell, and a bonded neighbour is any atom within about 1.3 times the sum of the covalent radii, which at a saddle can be a mere contact. Energies count from the surface before the step, with any arriving gas far away. An imaginary wavenumber is from DFT's curvature along a direction that the optimiser's model gave, so its size is a lower limit. Stiff vibrations are the harmonic ones above 1300 cm⁻¹, of the atoms around the reacting bonds alone. Bader's charges are left out where their basins were doubtful, and on a slab with covalent bonds between like atoms, where their signs can mislead. Löwdin's are on another scale, and are too positive by the electrons that their orbitals miss, as their mean shows. A slab's gap and edges are those of the whole thin slab at its k-points, surface states and underside included, so they aren't the material's own. Those points omit Γ, so they can overstate even the slab's gap, and serve only to compare states. Where a molecule has no bound empty level, its LUMO is a state of its box. The dipole is the whole cell's, and is positive where its positive end is on top.", "in_order": [{"state": "the surface before the step", "is": "a minimum", "lengths_Å": {"Ge8–Cl83": 2.14}, "bonded_neighbours_Å": {"Ge8": "Cl83 2.14, Ge5 2.41, Ge4 2.41, Ge20 2.43", "Cl83": "Ge8 2.14"}, "loewdin_charges_e": {"Ge8": 0.3, "Cl83": -0.18, "mean of all atoms": 0.03}, "gap_eV": {"r²SCAN+rVV10": 1.99, "HSE06-D3(BJ)": 2.4}, "band_edges_from_the_vacuum_eV": {"r²SCAN+rVV10": {"highest_filled": -6.7, "lowest_empty": -4.71}, "HSE06-D3(BJ)": {"highest_filled": -6.96, "lowest_empty": -4.56}}, "dipole_e_Å": -1.37}, {"state": "the arriving gas", "is": "a molecule of Si₃PH₉", "lengths_Å": {"P85–Si86": 2.25}, "bonded_neighbours_Å": {"P85": "Si86 2.25, Si94 2.25, Si90 2.25", "Si86": "H89 1.48, H87 1.48, H88 1.49, P85 2.25"}, "loewdin_charges_e": {"P85": -0.25, "Si86": 0.53, "mean of all atoms": 0.05}, "homo_lumo_gap_eV": {"r²SCAN+rVV10": 5.89, "HSE06-D3(BJ)": 6.32}}, {"state": "the path's start", "is": "a minimum", "energy_eV": -0.4, "lengths_Å": {"P85–Ge8": 5.2, "Si86–Cl83": 4.02, "P85–Si86": 2.25, "Ge8–Cl83": 2.14}, "bonded_neighbours_Å": {"Ge8": "Cl83 2.14, Ge20 2.41, Ge5 2.41, Ge4 2.41", "Cl83": "Ge8 2.14", "P85": "Si90 2.25, Si94 2.25, Si86 2.25", "Si86": "H89 1.48, H87 1.48, H88 1.49, P85 2.25"}, "loewdin_charges_e": {"Ge8": 0.29, "Cl83": -0.19, "P85": -0.25, "Si86": 0.52, "mean of all atoms": 0.03}, "gap_eV": {"r²SCAN+rVV10": 1.8, "HSE06-D3(BJ)": 2.32}, "dipole_e_Å": -1.32}, {"state": "the saddle", "is": "a saddle", "energy_eV": 1.96, "lengths_Å": {"P85–Ge8": 2.48, "Si86–Cl83": 2.28, "P85–Si86": 2.58, "Ge8–Cl83": 2.69}, "angles_deg": {"Si86–P85–Ge8": 104, "Cl83–Ge8–P85": 71, "P85–Si86–Cl83": 76, "Ge8–Cl83–Si86": 106}, "imaginary_wavenumber_per_cm": 127, "bonded_neighbours_Å": {"Ge8": "Ge4 2.41, Ge5 2.45, Ge20 2.61, P85 2.48, Cl83 2.69", "Cl83": "Si86 2.28, Ge8 2.69", "P85": "Si94 2.27, Si90 2.28, Si86 2.58, Ge8 2.48", "Si86": "H87 1.48, H88 1.48, H89 1.48, Cl83 2.28, P85 2.58"}, "loewdin_charges_e": {"Ge8": 0.19, "Cl83": -0.23, "P85": -0.1, "Si86": 0.65, "mean of all atoms": 0.03}, "gap_eV": {"r²SCAN+rVV10": 1.53, "HSE06-D3(BJ)": 1.93}, "dipole_e_Å": -0.95}, {"state": "the path's end", "is": "a minimum", "energy_eV": 1.79, "lengths_Å": {"P85–Ge8": 2.45, "Si86–Cl83": 2.12, "P85–Si86": 3.2, "Ge8–Cl83": 3.0}, "bonded_neighbours_Å": {"Ge8": "Ge4 2.39, Ge5 2.47, Ge20 2.60, P85 2.45", "Cl83": "Si86 2.12", "P85": "Si94 2.26, Si90 2.28, Ge8 2.45", "Si86": "H87 1.47, H88 1.47, H89 1.47, Cl83 2.12"}, "loewdin_charges_e": {"Ge8": 0.15, "Cl83": -0.21, "P85": -0.17, "Si86": 0.73, "mean of all atoms": 0.03}, "gap_eV": {"r²SCAN+rVV10": 1.55, "HSE06-D3(BJ)": 1.97}, "dipole_e_Å": -0.95}, {"state": "the surface after the step", "is": "a minimum", "lengths_Å": {"P85–Ge8": 2.38}, "stiff_vibrations_per_cm": [2207, 2222, 2229, 2258, 2277, 2283], "bonded_neighbours_Å": {"Ge8": "P85 2.38, Ge4 2.43, Ge5 2.44, Ge20 2.59", "P85": "Si94 2.27, Si90 2.28, Ge8 2.38"}, "loewdin_charges_e": {"Ge8": 0.14, "P85": -0.15, "mean of all atoms": 0.03}, "gap_eV": {"r²SCAN+rVV10": 1.74, "HSE06-D3(BJ)": 2.15}, "band_edges_from_the_vacuum_eV": {"r²SCAN+rVV10": {"highest_filled": -6.32, "lowest_empty": -4.58}, "HSE06-D3(BJ)": {"highest_filled": -6.56, "lowest_empty": -4.41}}, "dipole_e_Å": -1.1}, {"state": "the leaving gas", "is": "a molecule of SiH₃Cl", "lengths_Å": {"Si86–Cl83": 2.05}, "stiff_vibrations_per_cm": [2248, 2257, 2259], "bonded_neighbours_Å": {"Cl83": "Si86 2.05", "Si86": "H88 1.48, H87 1.48, H89 1.48, Cl83 2.05"}, "loewdin_charges_e": {"Cl83": -0.26, "Si86": 0.8, "mean of all atoms": 0.06}, "homo_lumo_gap_eV": {"r²SCAN+rVV10": 7.31, "HSE06-D3(BJ)": 7.88}}]}, "structures": {"about": "Positions in Å of the reacting groups and the atoms that hold them, with the vacuum along +z. The slab is periodic in its plane, so two bonded atoms may be printed a cell apart. The minima and saddles are r²SCAN+rVV10's.", "the path's start": "Ge4 1.99 4.32 15.22; Ge5 6.00 4.31 15.21; Ge8 4.00 5.64 15.06; Ge20 4.00 7.09 13.14; Cl83 4.02 6.85 16.83; P85 4.04 4.76 20.19; Si86 5.66 6.30 20.46; H87 5.38 7.44 19.55; H88 5.73 6.80 21.86; H89 6.97 5.69 20.10; Si90 4.12 3.95 22.28; H91 5.47 3.40 22.52; H92 3.83 4.98 23.31; H93 3.12 2.86 22.39; Si94 2.33 6.17 20.53; H95 1.14 5.38 20.93; H96 2.62 7.17 21.58; H97 2.04 6.88 19.26", "the saddle": "Ge4 1.90 4.27 15.10; Ge5 5.94 4.31 15.37; Ge8 3.85 5.56 15.68; Ge20 4.00 6.98 13.50; Cl83 5.60 7.39 16.59; P85 3.58 5.76 18.13; Si86 5.61 7.20 18.86; H87 4.61 8.06 19.55; H88 6.00 5.97 19.59; H89 6.86 7.99 18.86; Si90 3.61 3.87 19.40; H91 3.98 2.63 18.73; H92 4.60 4.21 20.46; H93 2.27 3.73 20.03; Si94 1.76 6.47 19.29; H95 0.61 5.56 19.17; H96 2.36 6.35 20.65; H97 1.41 7.88 19.06", "the path's end": "Ge4 1.91 4.25 15.09; Ge5 5.91 4.36 15.40; Ge8 3.79 5.58 15.71; Ge20 3.99 6.98 13.53; Cl83 5.90 7.48 16.70; P85 3.56 5.96 18.12; Si86 6.26 7.55 18.79; H87 5.13 8.25 19.42; H88 6.41 6.15 19.24; H89 7.52 8.30 18.95; Si90 3.57 4.02 19.32; H91 3.97 2.79 18.62; H92 4.56 4.33 20.39; H93 2.25 3.80 19.95; Si94 1.62 6.47 19.16; H95 0.50 5.52 19.02; H96 2.19 6.36 20.53; H97 1.19 7.87 18.97"}, "run_times": ["relaxations with the learned potential PET-MAD and D3(BJ) (84 atoms): 39 s on 8 vCPUs (AMD EPYC).", "search for the step's paths with the learned potential PET-MAD and D3(BJ) (97 atoms): 3,099 s on 16 vCPUs (AMD EPYC).", "r²SCAN+rVV10 relaxation in our DFT code, with the learned potential PET-MAD choosing the steps, 6 runs (84 to 97 atoms): 69 to 320 s each on 16 vCPUs (AMD EPYC, Intel Xeon, Intel Xeon 6975P-C).", "r²SCAN+rVV10 single point in our DFT code, with a search for lower electronic states, 9 runs (84 to 97 atoms): 166 to 498 s each on 16 vCPUs (AMD EPYC, AMD EPYC 9755, Intel Xeon).", "r²SCAN+rVV10 relaxation of a molecule in our DFT code, with the learned potential PET-MAD choosing the steps, 2 runs (5 to 13 atoms): 33 to 44 s each on 8 vCPUs (AMD EPYC, AMD EPYC 9755).", "r²SCAN+rVV10 single point of a molecule in our DFT code, with a search for lower electronic states, 2 runs (5 to 13 atoms): 25 to 54 s each on 8 vCPUs (AMD EPYC, AMD EPYC 9755).", "r²SCAN+rVV10 search for saddles and their ends in our DFT code, with the learned potential PET-MAD choosing the steps (97 atoms): 945 s on 16 vCPUs (Intel Xeon).", "search for the lowest product with the learned potential PET-MAD and D3(BJ) (97 atoms): 204 s on 16 vCPUs (AMD EPYC).", "rev-vdW-DF2 single point in our DFT code, with a search for lower electronic states, 2 runs (84 to 92 atoms): 93 to 241 s each on 16 vCPUs (AMD EPYC, AMD EPYC 9755).", "RPBE single point in our DFT code, with a search for lower electronic states, 2 runs (84 to 92 atoms): 90 to 94 s each on 16 vCPUs (AMD EPYC).", "HSE06-D3(BJ) single point in our DFT code, with a search for lower electronic states (92 atoms): 28 s on one H100.", "ωB97M-V single point in our DFT code, with a search for lower electronic states (92 atoms): 83 s on one H100.", "rev-vdW-DF2 single point of a molecule in our DFT code, with a search for lower electronic states, 2 runs (5 to 13 atoms): 19 to 26 s each on 8 vCPUs (AMD EPYC, Intel Xeon).", "RPBE single point of a molecule in our DFT code, with a search for lower electronic states, 2 runs (5 to 13 atoms): 13 to 14 s each on 8 vCPUs (AMD EPYC, Intel Xeon).", "HSE06-D3(BJ) single point of a molecule in our DFT code, with a search for lower electronic states, 2 runs (5 to 13 atoms): 27 to 44 s each on 8 vCPUs (AMD EPYC, Intel Xeon).", "ωB97M-V single point of a molecule in our DFT code, with a search for lower electronic states, 2 runs (5 to 13 atoms): 73 to 120 s each on 8 vCPUs (AMD EPYC, Intel Xeon).", "HSE06-D3(BJ) single point in our DFT code, with a search for lower electronic states (84 atoms): 21 s on one H200.", "ωB97M-V single point in our DFT code, with a search for lower electronic states (84 atoms): 66 s on one H200.", "rev-vdW-DF2 single points on 4 structures in our DFT code, with a search for lower electronic states (97 atoms): 438 s on 16 vCPUs (AMD EPYC).", "RPBE single points on 4 structures in our DFT code, with a search for lower electronic states (97 atoms): 793 s on 16 vCPUs (Intel Xeon).", "HSE06-D3(BJ) single points on 4 structures in our DFT code, with a search for lower electronic states (97 atoms): 4,009 s on 16 vCPUs (AMD EPYC).", "a run of our DFT code that needed more memory (92 atoms): 2,599 s on 16 vCPUs (Intel Xeon).", "ωB97M-V single points on 4 structures in our DFT code, with a search for lower electronic states (97 atoms): 13,135 s on 32 vCPUs (Intel Xeon).", "r²SCAN+rVV10 force constants by finite differences in our DFT code, 5 runs (84 to 97 atoms): 479 to 6,216 s each on 16 vCPUs (AMD EPYC, Intel Xeon).", "r²SCAN+rVV10 force constants by finite differences in our DFT code, 2 runs (5 to 13 atoms): 130 to 356 s each on 8 vCPUs (AMD EPYC, Intel Xeon).", "single points of a molecule or a capped cluster in HSE06-D3(BJ), ωB97M-V, r²SCAN+rVV10, in a triple-zeta basis, in our DFT code, 7 runs (5 to 27 atoms): 7 to 72 s each on 8 vCPUs (AMD EPYC, Intel Xeon).", "CCSD(T) of a molecule or a capped cluster in a triple-zeta basis, with MP2 in a quadruple-zeta one, in our DFT code (14 atoms): 50 s on 16 vCPUs (AMD EPYC).", "CCSD(T) of a molecule or a capped cluster in a triple-zeta basis, with MP2 in a quadruple-zeta one, in our DFT code, 2 runs (5 to 13 atoms): 6 to 51 s each on 8 vCPUs (AMD EPYC).", "CCSD(T) of a molecule or a capped cluster in a triple-zeta basis, with MP2 in a quadruple-zeta one, in our DFT code, 4 runs (22 to 27 atoms): 69 to 405 s each on 32 vCPUs (AMD EPYC, AMD EPYC 9755, Intel Xeon)."]}